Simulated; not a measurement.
{"material": "amorphous SiO₂/largely crystalline HfO₂ with an oxide layer of 75% Gd and 25% Ge", "family": "dipole layers between amorphous silica and largely crystalline hafnia", "design": {"dopant": "Ge", "codopant": "Gd", "share": 75}, "added_cations_1e14_per_cm2": {"Gd": 5.44, "Ge": 1.81}, "method": "Learned potentials made this structure. NEP89 quenched the two films, and PET-MAD relaxed them, and then, with every mass set to 25 u, melted the middle of the stack at 5000 K, held it at 3200 K for 4.5 ps, cooled it to 1400 K in 9 ps and then to 100 K, and relaxed it. r²SCAN in VASP at 420 eV (PAW, Γ point, dipole correction) then relaxed it for up to 12 steps, towards 0.12 eV/Å. Atoms tagged 0 stayed where the potentials put them, and those tagged 2 moved as one body. A threshold shift is the vacuum step of a blank, which is the same stack with a layer of HfO₂, less this stack's. The learned potential is poor for open 4f shells, so it melted Y in place of Gd, and only the DFT relaxation tells the two apart. There Gd is trivalent, with its 4f electrons held in the core, so their levels are left out of the gap. Our DFT code has no PAW file of Eu, Gd or Yb with 4f in the core, so VASP calculated these cells. The undoped ones are our DFT code's.", "check_against_measurements": "This method missed its check: for six elements, differences between mean shifts were 0.32 V off, where 0.25 was allowed and predicting no change gives 0.44. That supports a large change's direction, and not its size. The other quantities are unchecked. Measured with Gd alone, in other stacks: about −0.35 V from a cap of unknown dose, though +0.11 V without the gate's silicon overlayer (Caraveo-Frescas et al., Applied Physics Letters, 2012). No measured shift was compared for Ge.", "limits": "There is no silicon channel, gate metal or fixed charge, and the layer was put at the interface by hand. The potentials have no explicit long-range electrostatics. PET-MAD's energies favour large dipoles more than r²SCAN's do, so it probably exaggerates differences between layers. The slab's free faces can set its gap. The melt's height is fixed by an assumed volume for each oxide, which the added thickness mostly repeats.", "note": "This is one small glass. Its step scatters from glass to glass by 0.6 to 1.2 V, depending on the layer, so only the mean of many is a prediction. A state's shares are of its weight inside VASP's PAW spheres, and another division would give other shares.", "zero_of_the_shifts": "The blank only adds HfO₂ to HfO₂, which should shift nothing, yet its vacuum step lies 0.26 ± 0.05 V from that of the stack with no layer, for an unknown cause. So the zero of these shifts is unsure by about that much, and those from the blank were mostly more negative than the measured ones.", "threshold_shift_of_all_cells_V": {"mean": -0.382, "standard_error": 0.074, "cells": 127, "mean_from_the_stack_with_no_layer": -0.122}, "r2SCAN": {"vacuum_step_hafnia_less_silica_eV": -1.436, "slab_gap_eV": 4.181, "highest_filled_state_shares": {"Si": 0.0, "O": 0.9, "Hf": 0.07, "Gd": 0.03, "Ge": 0.0}, "lowest_empty_state_shares": {"Si": 0.02, "O": 0.28, "Hf": 0.41, "Gd": 0.21, "Ge": 0.09}, "threshold_shift_V": -0.073, "largest_force_left_eV_per_angstrom": 0.384, "dopants": {"Gd": {"effective_coordination_number": 4.44, "oxygen_bond_angstrom": 2.224, "share_of_its_oxygens_on_Si": 0.74, "share_of_its_oxygens_on_Hf": 0.22}, "Ge": {"effective_coordination_number": 3.89, "oxygen_bond_angstrom": 1.758, "share_of_its_oxygens_on_Si": 0.25, "share_of_its_oxygens_on_Hf": 0.5}}, "Si_O_Si_bridges": 40, "oxygens_on_one_Si": 17, "O_O_bonds": 0}, "structure_from_the_learned_potentials": {"cell_angstrom": [10.5, 10.5, 29.0], "elements": "Si O O O O O O Si O Si O O Si O Si Si O O O O O O O Si O Si Si Si O Si O O Si O Si O O O Si Si O O O O O O Si Si O O O O O O Si Si O O O O O Si Si O O O O Si O Si O Si O Hf Hf O Hf Hf Hf O O Hf Hf O O Hf Hf O Hf O O O O O O O Hf O Hf Hf O O O Hf O O O O O O Hf O O Hf O O O Hf O O O Hf O O O Hf O Hf O O O O O O O Hf Hf O Hf Hf O O O O Gd O O O O O Ge O O Ge O O Gd O Gd O Gd O Gd Gd O", "tags": "000101010101000101100110101010011100000101101001111000110010110010111110122221212221221211212122211112212211221111111222222112211121212112212111111111111111111111111", "positions_angstrom": [[4.192, 7.309, 6.177], [10.113, 2.678, 6.853], [5.676, 0.878, 5.055], [3.925, 3.068, 10.04], [7.445, 2.252, 6.56], [4.072, 5.392, 12.371], [2.158, 2.069, 6.332], [5.357, 8.432, 11.891], [2.629, 6.923, 5.95], [1.883, 1.312, 12.312], [1.363, 6.406, 8.278], [2.206, 6.47, 10.866], [7.486, 5.762, 8.511], [6.693, 7.176, 8.398], [5.198, 10.013, 5.874], [8.511, 0.291, 9.685], [8.448, 8.192, 6.31], [7.644, 5.111, 10.004], [8.371, 7.205, 11.344], [10.499, 6.681, 5.91], [5.989, 3.708, 5.187], [0.954, 1.948, 13.544], [0.676, 8.318, 10.037], [3.377, 1.341, 7.127], [8.226, 5.214, 15.961], [1.363, 6.176, 6.65], [2.216, 9.717, 16.479], [5.959, 2.256, 5.937], [0.714, 4.316, 20.197], [1.162, 3.162, 7.013], [6.44, 9.789, 6.895], [8.577, 4.67, 12.41], [0.963, 6.71, 9.838], [5.566, 10.033, 12.352], [8.837, 1.728, 7.158], [5.156, 6.067, 5.818], [8.263, 9.516, 8.714], [6.666, 4.734, 7.557], [5.213, 7.354, 9.015], [8.588, 8.134, 12.658], [4.788, 8.552, 5.271], [1.509, 10.231, 11.96], [4.841, 5.945, 9.681], [4.737, 2.256, 7.037], [7.273, 0.578, 10.678], [1.644, 3.34, 8.569], [6.424, 5.077, 5.963], [9.54, 5.606, 16.815], [9.556, 9.602, 18.374], [1.657, 2.089, 10.907], [8.784, 7.295, 14.015], [8.926, 6.031, 7.828], [8.643, 1.626, 8.765], [3.774, 10.405, 6.543], [2.548, 2.404, 9.576], [8.791, 5.625, 11.151], [4.245, 7.67, 7.775], [7.83, 5.786, 5.463], [5.361, 8.416, 10.268], [1.404, 4.589, 6.327], [10.262, 8.502, 12.485], [7.048, 0.346, 12.268], [8.938, 6.659, 6.317], [8.978, 0.225, 6.545], [3.373, 1.294, 12.878], [2.813, 1.052, 8.625], [10.252, 5.751, 10.4], [0.339, 9.387, 11.217], [9.813, 10.47, 10.596], [3.023, 6.625, 12.242], [8.059, 9.662, 12.745], [8.029, 9.513, 7.103], [2.153, 9.868, 18.094], [9.54, 1.527, 23.518], [4.292, 9.36, 22.417], [0.794, 7.921, 23.942], [6.041, 1.525, 23.519], [0.88, 2.949, 18.459], [9.54, 6.776, 23.517], [6.001, 4.436, 18.421], [2.542, 8.244, 22.125], [7.79, 9.363, 22.42], [2.542, 6.773, 23.514], [4.232, 4.404, 20.351], [0.788, 5.481, 23.884], [0.791, 4.11, 22.416], [9.508, 5.702, 19.854], [7.786, 5.483, 23.891], [2.62, 0.486, 19.836], [0.861, 9.543, 20.267], [7.792, 2.675, 23.944], [0.933, 8.775, 16.215], [6.042, 2.996, 22.129], [3.653, 9.001, 16.163], [7.793, 7.925, 23.945], [4.291, 7.922, 23.943], [7.79, 4.113, 22.418], [4.675, 6.401, 16.042], [7.823, 8.396, 18.22], [5.982, 0.394, 19.836], [7.694, 9.637, 20.26], [2.542, 2.993, 22.124], [4.289, 2.672, 23.943], [4.183, 7.52, 17.551], [7.786, 0.234, 23.893], [9.529, 0.274, 21.933], [6.702, 10.189, 17.909], [6.012, 7.45, 18.351], [0.794, 2.672, 23.942], [2.537, 0.269, 21.932], [2.425, 5.76, 19.775], [7.88, 6.89, 19.832], [4.304, 9.683, 20.174], [4.224, 3.182, 18.777], [5.549, 0.658, 15.377], [4.327, 1.717, 20.179], [9.5, 2.049, 18.483], [0.792, 9.36, 22.416], [9.54, 8.248, 22.129], [6.037, 0.273, 21.933], [0.788, 0.231, 23.886], [4.291, 4.111, 22.416], [2.538, 5.519, 21.931], [7.613, 1.679, 19.96], [4.165, 6.761, 19.619], [6.042, 6.773, 23.518], [6.035, 5.522, 21.931], [6.024, 5.906, 19.799], [0.844, 1.548, 19.989], [6.327, 7.608, 12.875], [4.292, 0.23, 23.888], [2.676, 1.896, 18.283], [6.042, 8.246, 22.129], [9.566, 6.958, 17.867], [9.529, 5.523, 21.932], [7.737, 3.092, 18.533], [9.475, 0.53, 19.83], [9.541, 2.998, 22.129], [2.542, 1.524, 23.516], [0.692, 8.36, 18.572], [4.291, 5.48, 23.887], [0.595, 2.599, 16.429], [7.906, 4.338, 20.223], [0.664, 6.901, 20.006], [5.298, 4.36, 10.873], [2.199, 6.519, 13.636], [2.559, 4.381, 18.32], [3.098, 3.146, 15.211], [7.128, 1.699, 13.086], [9.561, 4.501, 18.073], [1.679, 2.188, 15.171], [3.806, 8.105, 12.377], [2.284, 0.473, 15.453], [6.495, 1.01, 16.722], [2.268, 7.108, 18.055], [0.307, 5.739, 15.871], [4.144, 10.319, 14.14], [7.584, 8.159, 16.333], [6.84, 6.704, 14.998], [5.774, 1.922, 18.119], [0.424, 7.402, 14.572], [6.057, 4.595, 14.245], [7.8, 3.457, 14.247], [3.938, 4.937, 14.583], [7.658, 2.297, 16.426]]}, "structure_after_r2SCAN": {"cell_angstrom": [10.5, 10.5, 29.0], "elements": "Si O O O O O O Si O Si O O Si O Si Si O O O O O O O Si O Si Si Si O Si O O Si O Si O O O Si Si O O O O O O Si Si O O O O O O Si Si O O O O O Si Si O O O O Si O Si O Si O Hf Hf O Hf Hf Hf O O Hf Hf O O Hf Hf O Hf O O O O O O O Hf O Hf Hf O O O Hf O O O O O O Hf O O Hf O O O Hf O O O Hf O O O Hf O Hf O O O O O O O Hf Hf O Hf Hf O O O O Gd O O O O O Ge O O Ge O O Gd O Gd O Gd O Gd Gd O", "tags": "000101010101000101100110101010011100000101101001111000110010110010111110122221212221221211212122211112212211221111111222222112211121212112212111111111111111111111111", "positions_angstrom": [[4.192, 7.309, 6.177], [10.113, 2.678, 6.853], [5.676, 0.878, 5.055], [3.846, 3.029, 10.16], [7.445, 2.252, 6.56], [3.872, 5.313, 12.255], [2.158, 2.069, 6.332], [5.169, 8.477, 11.702], [2.629, 6.923, 5.95], [1.583, 1.348, 12.228], [1.363, 6.406, 8.278], [2.204, 6.574, 10.713], [7.486, 5.762, 8.511], [6.693, 7.176, 8.398], [5.198, 10.013, 5.874], [8.418, 0.305, 9.677], [8.448, 8.192, 6.31], [7.676, 5.013, 9.948], [8.285, 7.14, 11.166], [10.499, 6.681, 5.91], [5.989, 3.708, 5.187], [0.584, 1.992, 13.376], [0.51, 8.327, 10.049], [3.377, 1.341, 7.127], [7.532, 5.044, 15.683], [1.363, 6.176, 6.65], [1.572, 9.455, 16.157], [5.959, 2.256, 5.937], [-0.061, 4.049, 19.834], [1.162, 3.162, 7.013], [6.44, 9.789, 6.895], [8.602, 4.66, 12.366], [0.891, 6.745, 9.791], [5.279, 10.048, 12.196], [8.837, 1.728, 7.158], [5.156, 6.067, 5.818], [8.263, 9.516, 8.714], [6.666, 4.734, 7.557], [5.213, 7.354, 9.015], [8.173, 8.066, 12.515], [4.788, 8.552, 5.271], [1.339, 10.19, 12.011], [4.947, 5.988, 9.808], [4.737, 2.256, 7.037], [7.076, 0.557, 10.538], [1.644, 3.34, 8.569], [6.424, 5.077, 5.963], [8.874, 5.362, 16.51], [8.836, 9.334, 18.016], [1.452, 2.031, 10.783], [8.356, 7.19, 13.86], [8.926, 6.031, 7.828], [8.643, 1.626, 8.765], [3.774, 10.405, 6.543], [2.503, 2.384, 9.58], [8.784, 5.581, 11.076], [4.245, 7.67, 7.775], [7.83, 5.786, 5.463], [5.168, 8.559, 10.107], [1.404, 4.589, 6.327], [9.95, 8.466, 12.464], [6.774, 0.32, 12.119], [8.938, 6.659, 6.317], [8.978, 0.225, 6.545], [3.052, 1.434, 12.858], [2.813, 1.052, 8.625], [10.267, 5.716, 10.388], [0.122, 9.348, 11.262], [9.664, 10.504, 10.664], [2.869, 6.556, 12.155], [7.787, 9.652, 12.603], [8.029, 9.513, 7.103], [1.488, 9.587, 17.764], [8.761, 1.257, 23.098], [3.513, 9.091, 21.997], [0.014, 7.652, 23.521], [5.262, 1.256, 23.098], [0.085, 2.69, 18.159], [8.761, 6.507, 23.097], [5.236, 4.17, 18.005], [1.763, 7.974, 21.704], [7.01, 9.094, 22.0], [1.762, 6.504, 23.094], [3.456, 4.102, 19.924], [0.008, 5.211, 23.463], [0.012, 3.84, 21.995], [8.767, 5.462, 19.492], [7.007, 5.213, 23.47], [1.848, 0.233, 19.457], [0.122, 9.266, 19.876], [7.013, 2.406, 23.524], [0.257, 8.556, 15.9], [5.262, 2.726, 21.708], [2.975, 8.686, 15.809], [7.013, 7.655, 23.524], [3.511, 7.652, 23.523], [7.01, 3.843, 21.998], [4.115, 6.04, 15.673], [7.091, 8.162, 17.883], [5.185, 0.139, 19.431], [6.934, 9.373, 19.864], [1.762, 2.724, 21.703], [3.51, 2.403, 23.522], [3.488, 7.166, 17.143], [7.007, -0.036, 23.472], [8.75, 0.004, 21.513], [6.033, 9.97, 17.579], [5.28, 7.217, 18.003], [0.014, 2.402, 23.522], [1.757, -0.0, 21.512], [1.68, 5.488, 19.373], [7.147, 6.621, 19.425], [3.537, 9.422, 19.794], [3.424, 2.91, 18.312], [5.086, 0.238, 14.951], [3.563, 1.45, 19.723], [8.712, 1.799, 18.138], [0.012, 9.09, 21.996], [8.76, 7.978, 21.709], [5.257, 0.003, 21.512], [0.008, -0.039, 23.465], [3.512, 3.841, 21.995], [1.758, 5.249, 21.511], [6.801, 1.427, 19.579], [3.431, 6.441, 19.176], [5.262, 6.504, 23.097], [5.256, 5.252, 21.511], [5.294, 5.623, 19.392], [0.047, 1.26, 19.628], [6.277, 7.627, 12.507], [3.512, -0.039, 23.468], [1.847, 1.634, 17.93], [5.263, 7.977, 21.709], [8.878, 6.732, 17.478], [8.749, 5.253, 21.512], [6.952, 2.836, 18.189], [8.682, 0.262, 19.438], [8.761, 2.728, 21.709], [1.762, 1.254, 23.095], [-0.016, 8.108, 18.193], [3.511, 5.21, 23.467], [-0.155, 2.383, 16.107], [7.119, 4.101, 19.827], [-0.075, 6.629, 19.603], [5.341, 4.279, 10.99], [1.916, 6.372, 13.436], [1.746, 4.11, 17.954], [2.656, 2.855, 15.421], [6.857, 1.692, 12.885], [8.822, 4.254, 17.751], [1.171, 2.02, 15.079], [3.709, 8.016, 12.352], [1.682, 0.26, 15.199], [5.848, 0.755, 16.347], [1.548, 6.838, 17.656], [-0.36, 5.322, 15.558], [3.522, 10.081, 13.79], [6.826, 7.999, 16.004], [6.294, 6.553, 14.61], [4.978, 1.645, 17.666], [0.013, 7.044, 14.32], [5.775, 4.306, 13.67], [7.666, 3.331, 14.047], [3.642, 4.415, 14.299], [6.968, 2.101, 16.116]]}, "run_times": ["melt and quench of 2 cells with the learned potential PET-MAD, 64 runs (165 atoms): 3,140 to 6,475 s each on 4 vCPUs (AMD EPYC, Intel Xeon).", "r²SCAN relaxation in VASP, 128 runs (165 atoms): 1,196 to 7,557 s each on 16 vCPUs (AMD EPYC, Intel Xeon).", "HSE06 single point in VASP, 4 runs (165 atoms): 1,632 to 2,377 s each on 16 vCPUs (AMD EPYC)."]}